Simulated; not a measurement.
{"formula": "MgAl2Si2", "space_group": "P-3m1", "property": "surface energy and work function", "of": {"face": "(1 0 -1 0)", "terminations": ["Mg, with AlSi at 1.17 Å beneath it as cut", "AlSi, with AlSi at 1.17 Å beneath it as cut"]}, "method": {"name": "r²SCAN on a slab", "program": "dft", "known_error": "In our r²SCAN tests, work functions were 0.2 eV too low on average and up to 0.7 (37 faces of 16 crystals), and five elements' mean surface energies within 21% of measurement; compounds' are untested."}, "notes": ["The surface stress is rough: in our test on one face of a metal, it went from 0.8 to 1.9 N/m with the mesh and the thickness.", "The cut breaks 11.1 Mg–Si (2.86 Å), 7.4 Al–Si (2.48 Å) and 3.7 Al–Al (2.95 Å) bonds per nm², besides 11.1 Mg–Al (3.39 Å) contacts, for the two new faces together.", "The slab's two sides differ, so its energy and stress are their means, and any pair of numbers is in the order of the terminations.", "The slab is bare and stoichiometric. A learned potential (PET-OMat) chose its cut and starting positions, from which r²SCAN relaxed it, with its middle held. A reconstruction may have been missed, and no other thickness was tried."], "values": {"mean_surface_energy_J_per_m2": 1.08, "work_function_eV": [3.63, 5.08], "mean_tensile_surface_stress_averaged_over_directions_N_per_m": 0.8, "outer_atoms_move_out_from_slab_middle_A": [{"Mg": -0.44}, {"Al": -0.28, "Si": 0.13}]}, "structure": {"cell": {"a": 4.065, "c": 6.668}, "sites": [["Mg", "1a", 0, 0, 0], ["Al", "2d", "1/3", "2/3", 0.3661], ["Si", "2d", "1/3", "2/3", 0.7543]], "relaxed_in": "r²SCAN", "starting_structure": "a calculated one from the Materials Project", "slab": {"atoms": 20, "thickness_A": 14.1, "surface_cell": {"a": 4.06, "b": 6.67, "gamma": 90.0}}}, "ground_state": {"method": "r²SCAN", "program": "dft", "energy_above_hull_meV_per_atom": 38, "magnetic_order": "none"}, "notes_on_the_results": {"notes": ["Another cut of this face gives 0.96 J/m²."]}, "run_times": {"this_property": ["The learned potential PET-OMat, first guess at the structure, which DFT may not use (5 atoms): 8 s on 4 vCPUs (AMD EPYC).", "The learned potential PET-OMat, screening and relaxations of candidate slabs, 3 runs (at most 112 atoms): from 45 s (1 face) to 6.8 min (12 faces) on 16 vCPUs, summing to 8.4 min.", "r²SCAN relaxation in a fixed cell, 4 runs (cell with vacuum): from 18 s (20 atoms, 54 k-points, 6 steps) to 32 s (40 atoms, 30 k-points, 5 steps) on 16 vCPUs (AMD EPYC), summing to 92 s.", "r²SCAN single point, 6 runs: from 18 s (20 atoms, 112 k-points, cell with vacuum) to 27 s (40 atoms, 63 k-points, cell with vacuum) on 16 vCPUs, summing to 2.4 min.", "r²SCAN single point, 2 runs (5 atoms): 37 s (2,058 k-points) and 47 s (2,394 k-points) on 4 vCPUs (AMD EPYC).", "Together these used 3.4 vCPU-hours.", "These runs were for 4 cuts of its faces together."]}}